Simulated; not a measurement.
{"formula": "NpH3F9", "space_group": "Cc", "property": "magnetic ordering temperature, exchange couplings and magnons", "method": {"name": "r²SCAN+rVV10 fit to collinear orders' energies, with a classical Monte Carlo", "program": "The DFT code and UppASD 6.0.2", "known_error": "Our tests had too few crystals with such spins to give its error."}, "notes": ["These values belong to the calculated collinear order, which may well not be the real one, and another order would have others.", "The couplings are from the energies of collinear orders, with the relaxed crystal held. 16 runs were made, in cells of up to 52 atoms. The k-meshes have 18 to 27 points.", "The remaining notes are on the crystal's structure and ground state.", "A partly filled 5f shell has several states in r²SCAN, and a calculation can end in one that is up to 0.1 eV per atom above the lowest, with another gap and another ranking of the magnetic orders.", "The ground state's moments on neptunium are the spins alone, without the orbital moments that spin–orbit coupling brings. The real moments on neptunium, and their order, may be quite different, or they may vanish.", "r²SCAN puts the filled 5f levels of neptunium too high and the empty ones too low, so the real gap may be much wider than r²SCAN's, as it was by 1.5 to 2 eV in our tests of three dioxides.", "With spin–orbit coupling a gap in r²SCAN+rVV10 is usually too narrow, so it needn't be nearer the real one than the gap without.", "r²SCAN+rVV10 can choose the wrong magnetic order, or give one to a crystal that really has none."], "caution": "The crystal's structure or ground state is in some doubt; see the notes after the results.", "structure": {"cell": {"a": 12.745, "b": 7.633, "c": 8.943, "beta": 122.53}, "sites": [["Np", "4a", 0, 0.2478, 0], ["H", "4a", 0.2228, 0.2305, 0.6483], ["H", "4a", 0.248, 0.0348, 0.5072], ["H", "4a", 0.2529, 0.1989, 0.8967], ["F", "4a", 0.0058, 0.3384, 0.2132], ["F", "4a", 0.119, 0.057, 0.1458], ["F", "4a", 0.1394, 0.4046, 0.0515], ["F", "4a", 0.2314, 0.1603, 0.5055], ["F", "4a", 0.2165, 0.2895, 0.7398], ["F", "4a", 0.2758, 0.1458, 1.0106], ["F", "4a", 0.3615, 0.4126, 0.4452], ["F", "4a", 0.3819, 0.0596, 0.3569], ["F", "4a", 0.4962, 0.344, 0.2886]], "relaxed_in": "r²SCAN+rVV10", "starting_structure": "a calculated one from the Alexandria database"}, "values": {"curie_temperature_K": null}, "ground_state": {"method": "r²SCAN+rVV10", "program": "dft", "energy_above_hull_meV_per_atom": 28, "magnetic_order": "ferromagnetic", "kind_of_order_is_decided_in_this_method": false}, "notes_on_the_results": {"notes": ["Because of the f moments of Np, none of the figures below is given as a value.", "They are fitted to E = −Σ J e·e over pairs of unit vectors, so a positive J favours parallel spins. There are 7 couplings, out to 8.6 Å, which take in those of longer bonds. Of the couplings, 1 is too small to tell from none, and taken as none. The fit has no separate term for one bond within that reach, at 8.60 Å, so its coupling is either missing or taken in by others. The fit misses the energies by 0.00 meV per spin, where those energies span 0.02 meV per spin. The spins are Np 1.0 μB, by the orders' net moments. Spin–orbit coupling is left out, and the functional describes the f moments of Np badly, so what follows may be far from the truth.", "No coupling reaches 0.01 meV, so its spins are as good as free, and there are no values.", "The remaining notes are on the crystal's structure and ground state.", "The magnetic order is undecided, since the lowest states are too close to rank with confidence."]}, "run_times": {"this_property": ["r²SCAN+rVV10 single point, 16 runs (spin-polarised): from 44 s (26 atoms, 3×3×3 k-mesh) to 3.7 min (52 atoms, 18 k-points) on 16 vCPUs, summing to 30 min."]}}